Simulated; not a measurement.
{"formula": "AgCu2AsS4", "space_group": "I-42m", "property": "core-level binding energy in X-ray photoemission", "of": {"line": "Ag 3d5/2"}, "method": {"name": "HSE06 without the valence electrons' spin–orbit coupling, with a core electron taken out of one atom in a supercell of 64 atoms, and the valence electrons relaxed (ΔSCF)", "program": "dft", "known_error": "In our tests without moments, this calculation in HSE06 put 15 measured lines of elements past Ti too low by 0.4 to 2.8 eV, so only differences between one element's crystals should be set against measurements."}, "notes": ["The hole leaves the supercell charged. The DFT code adds 0.16 eV for its periodic images, with the electrons' permittivity of 11.5 to 13.2 that it gives in r²SCAN.", "Counted from the valence band's top, an energy tells as much of that top as of the atom's charge, and a spectrum that is counted from the Fermi level would lie higher.", "The energies are the calculation's own, with no measured line to set their scale. In the supercell, the DFT code's search for a lower state of the electrons was off. Satellites, vibrations and surfaces are left out.", "The remaining notes are on the crystal's structure and ground state.", "r²SCAN puts Cu's and Ag's filled d levels too high, so such a compound's gap is typically 0.6 to 1.1 eV too narrow, and can close."], "structure": {"cell": {"a": 5.53, "c": 10.172}, "sites": [["Ag", "2a", 0, 0, 0], ["Cu", "4d", 0, 0.5, 0.25], ["As", "2b", 0, 0, 0.5], ["S", "8i", 0.2265, 0.2265, 0.3661]], "relaxed_in": "r²SCAN", "starting_structure": "a calculated one from the Alexandria database"}, "values": {"binding_energy_from_the_valence_band_top_eV": 365.33, "counted_from": "the valence band's top"}, "ground_state": {"method": "r²SCAN", "program": "dft", "energy_above_hull_meV_per_atom": 21, "magnetic_order": "none"}, "notes_on_the_results": {"notes": ["The same calculation in plain r²SCAN gives 368.09 eV. Part of that difference is the core's own, and alike in all of the element's crystals."]}, "run_times": {"this_property": ["HSE06 single point (8 atoms, 72 k-points): 19 s on 16 vCPUs (AMD EPYC).", "r²SCAN DFPT permittivity and Born charges with their ground state (8 atoms, 200 k-points, further k-points of its own for the field's response): 39 s on 16 vCPUs (AMD EPYC).", "pydefect, image-charge correction: 2 s on 4 vCPUs (AMD EPYC).", "HSE06 ΔSCF core-level binding energy from a ground state and a spin-polarised core-hole run (64 atoms, 9 k-points): 37 min on 32 vCPUs (AMD EPYC).", "r²SCAN single point (8 atoms, 72 k-points): 7 s on 4 vCPUs (AMD EPYC).", "r²SCAN ΔSCF core-level binding energy from a ground state and a spin-polarised core-hole run (64 atoms, 9 k-points): 2.1 min on 16 vCPUs (AMD EPYC).", "Together these used 20 vCPU-hours."]}}